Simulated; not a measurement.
{"formula": "Mg3AuN", "space_group": "Pm-3m", "property": "orbital make-up of the electronic states", "method": {"name": "r²SCAN, with Löwdin's projections of the states", "program": "our DFT code", "known_error": "In our tests on 61 crystals, our DFT code and VASP agreed within 0.05 eV on a centre and 1 point on a share nine times in ten, but another choice of orbitals often changes a share by 10 to 60% of itself, and typically moves a centre by 0.1 eV, or by 0.3 for an early metal's d and 0.7 for a metal's p."}, "notes": ["Our DFT code projects the states on free atoms' orbitals, made orthogonal by Löwdin's method, and our own script averages over energy, so counts and shares are approximate.", "A shell's centre is the mean energy of the middle 80% of its filled states, over all its element's atoms, and its marks are the means around their 10% and 90% points. Its count includes its share of the bonds, so a formally empty shell has one too.", "What a shell has below the lowest energy that is counted, as in the 2s bands of N, O and F, is left out, so its count can be short.", "Energies are from the Fermi level, and states are counted down to −12 eV. A shell may have gaps between its marks, so its centre is a mean and needn't be a level. Weight in a distant band can pull a mark far out, and the centre too.", "Densities of states are of both spins, and are converged to about 5%, except beside narrow peaks and in dips. Those at the Fermi level are averaged over about 0.1 eV, so beside a steep edge they take in its tail.", "These states are calculated without spin–orbit coupling, which would split Au 5d."], "caution": "Some of these results are doubtful; see the notes after them.", "structure": {"cell": {"a": 4.231}, "sites": [["Mg", "3c", 0, 0.5, 0.5], ["Au", "1a", 0, 0, 0], ["N", "1b", 0.5, 0.5, 0.5]], "relaxed_in": "r²SCAN", "starting_structure": "a calculated one from the Open Quantum Materials Database"}, "values": {"filled_shells": {"Au 5d": {"electrons_per_atom": 9.8, "centre_eV": -4.92, "lower_mark_eV": -5.4, "upper_mark_eV": -4.0}, "N 2p": {"electrons_per_atom": 5.0, "centre_eV": -3.66, "lower_mark_eV": -5.7, "upper_mark_eV": -1.8}}, "states_at_the_fermi_level_per_eV_per_atom": 0.26, "mean_states_per_eV_per_atom_in_ranges_from_the_fermi_level": {"−1.5 to 0 eV": 0.26, "−0.3 to 0 eV": 0.3, "0 to 0.3 eV": 0.24, "0 to 1.5 eV": 0.23}, "shares_at_the_fermi_level_percent": {"N 2p": 19, "Au 5d": 2, "the rest": 79}, "states_at_the_fermi_level_per_eV_per_atom_of_its_element": {"Au 5d": 0.022, "N 2p": 0.25}}, "ground_state": {"method": "r²SCAN", "program": "our DFT code", "energy_above_hull_meV_per_atom": 81, "magnetic_order": "none"}, "notes_on_the_results": {"notes": ["Within 1.5 eV of the Fermi level the density of states, per eV and atom and averaged over about 0.1 eV, is highest (0.46) at −0.40 eV. It stays above half of that from −0.88 to +0.72 eV. Within 1.5 eV of the Fermi level it is lowest (0.058) at the lower end of that range.", "The rest of the states lies in shells that aren't named, such as most elements' outer s, or in no orbital, as between the atoms. At the Fermi level it is so large that the named shells are a poor description. Most metals' empty p shells aren't projected on, so their neighbours' counts and shares take in part of that weight."]}, "run_times": {"this_property": ["Our DFT code, r²SCAN single point with density of states (5 atoms, 9×9×9 k-mesh, 16×16×16 k-mesh for the density of states): 11 s on 4 vCPUs (AMD EPYC)."]}}